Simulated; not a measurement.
{"material": "amorphous SiO₂/largely crystalline HfO₂ with an oxide layer of 75% Ag and 25% Ti", "family": "dipole layers between amorphous silica and largely crystalline hafnia", "design": {"dopant": "Ag", "codopant": "Ti", "share": 25}, "added_cations_1e14_per_cm2": {"Ag": 5.44, "Ti": 1.81}, "method": "Learned potentials made this structure. NEP89 quenched the two films, and PET-MAD relaxed them, and then, with every mass set to 25 u, melted the middle of the stack at 5000 K, held it at 3200 K for 4.5 ps, cooled it to 1400 K in 9 ps and then to 100 K, and relaxed it. r²SCAN at 500 eV (PAW, Γ point, dipole correction) then relaxed it for up to 12 steps, towards 0.12 eV/Å. Atoms tagged 0 stayed where the potentials put them, and those tagged 2 moved as one body. The undoped stacks' and crystalline oxides' values were calculated beforehand in the DFT code, with the same PAW files. A threshold shift is the vacuum step of a blank, which is the same stack with a layer of HfO₂, less this stack's.", "check_against_measurements": "This method missed its check: for six elements, differences between mean shifts were 0.32 V off, where 0.25 was allowed and predicting no change gives 0.44. That supports a large change's direction, and not its size. The other quantities are unchecked. No measured shift was compared for Ag. Measured with Ti alone, in other stacks: about +0.25 V for 1 nm of its oxide (Maeng et al., Applied Physics Letters 96, 082905, 2010).", "limits": "There is no silicon channel, gate metal or fixed charge, and the layer was put at the interface by hand. The potentials have no explicit long-range electrostatics. PET-MAD's energies favour large dipoles more than r²SCAN's do, so it probably exaggerates differences between layers. The slab's free faces can set its gap. The melt's height is fixed by an assumed volume for each oxide, which the added thickness mostly repeats.", "note": "This is one small glass. Its step scatters from glass to glass by 0.6 to 1.2 V, depending on the layer, so only the mean of many is a prediction. A state's shares are as the DFT code divides it among the atoms, and another division would give other shares.", "zero_of_the_shifts": "The blank only adds HfO₂ to HfO₂, which should shift nothing, yet its vacuum step lies 0.26 ± 0.05 V from that of the stack with no layer, for an unknown cause. So the zero of these shifts is unsure by about that much, and those from the blank were mostly more negative than the measured ones.", "threshold_shift_of_all_cells_V": {"mean": -0.882, "standard_error": 0.079, "cells": 122, "mean_from_the_stack_with_no_layer": -0.603}, "r2SCAN": {"vacuum_step_hafnia_less_silica_eV": -0.901, "slab_gap_eV": 2.021, "highest_filled_state_shares": {"O": 0.45, "Si": 0.0, "Hf": 0.02, "Ag": 0.53, "Ti": 0.0}, "lowest_empty_state_shares": {"O": 0.34, "Si": 0.01, "Hf": 0.03, "Ag": 0.59, "Ti": 0.03}, "threshold_shift_V": -0.328, "largest_force_left_eV_per_angstrom": 0.117, "dopants": {"Ag": {"effective_coordination_number": 3.35, "oxygen_bond_angstrom": 2.308, "share_of_its_oxygens_on_Si": 0.16, "share_of_its_oxygens_on_Hf": 0.84}, "Ti": {"effective_coordination_number": 4.18, "oxygen_bond_angstrom": 1.849, "share_of_its_oxygens_on_Si": 0.0, "share_of_its_oxygens_on_Hf": 1.0}}, "Si_O_Si_bridges": 47, "oxygens_on_one_Si": 2, "O_O_bonds": 0}, "structure_from_the_learned_potentials": {"cell_angstrom": [10.5, 10.5, 29.0], "elements": "O Si O O Si Si O O O O O Si O Si O Si O O Si O O O O Si Si O Si O Si O Si O O O Si Si O O Si O O O Si O Si O Si Si Si O O O Si Si O O O Si O O O O O O O Si O O O O O O O O O Hf Hf O O O O O O O O Hf O O O O O O O Hf O O O O O O Hf Hf O O O O Hf O Hf Hf O O O Hf Hf O O O O Hf O O O Hf O Hf O O O Hf Hf Hf O Hf O Hf O Hf Hf Hf Hf O O Hf O Ag Ag O O O O Ti Ag Ti Ag Ag Ag O O", "tags": "100000110010011000101101101111001010101110010001001100001110001000001010212211122222122112221212211112211111122111121221112122222222221111221111111111111111111", "positions_angstrom": [[8.413, 9.436, 9.814], [5.124, 1.172, 6.409], [5.323, 3.706, 8.747], [8.865, 1.651, 6.112], [7.66, 2.62, 6.631], [10.136, 1.412, 7.082], [7.644, 1.529, 12.609], [3.67, 0.533, 10.538], [8.237, 4.099, 6.378], [4.528, 6.225, 8.753], [0.102, 8.622, 12.397], [8.641, 9.618, 8.239], [7.549, 8.554, 5.387], [3.464, 1.04, 12.069], [3.038, 2.592, 12.106], [0.167, 6.698, 8.773], [8.772, 8.165, 7.537], [3.753, 8.69, 9.214], [2.871, 9.973, 9.605], [9.89, 0.076, 7.96], [9.766, 4.145, 10.402], [4.964, 1.034, 12.732], [0.75, 8.021, 7.977], [9.763, 7.428, 11.725], [1.693, 9.12, 12.242], [2.434, 0.303, 8.272], [7.275, 8.755, 10.735], [8.141, 7.782, 11.744], [2.305, 3.576, 11.06], [3.334, 4.413, 10.166], [5.025, 7.752, 8.797], [9.002, 6.321, 5.568], [6.186, 1.797, 10.468], [10.246, 2.674, 8.11], [9.269, 1.708, 12.468], [6.013, 2.256, 8.944], [9.986, 0.682, 13.482], [3.163, 4.462, 7.349], [10.312, 2.716, 9.782], [1.338, 4.543, 11.931], [6.523, 9.873, 11.58], [3.552, 1.296, 6.028], [1.809, 5.321, 7.047], [2.448, 8.053, 13.155], [9.44, 5.14, 6.596], [1.423, 5.681, 8.6], [2.34, 0.419, 6.663], [10.22, 4.488, 11.953], [8.935, 7.883, 5.928], [7.305, 10.165, 7.514], [1.772, 9.303, 10.611], [9.627, 3.284, 12.877], [4.047, 4.688, 8.741], [1.264, 8.144, 6.427], [5.156, 1.198, 8.047], [0.493, 4.634, 6.327], [6.222, 7.882, 9.894], [6.341, 0.962, 11.854], [9.645, 1.613, 10.83], [9.471, 5.82, 8.074], [0.996, 1.225, 6.257], [10.416, 8.448, 5.524], [9.725, 5.96, 12.468], [2.024, 6.709, 6.181], [6.22, 2.295, 5.919], [6.49, 9.203, 6.466], [7.465, 2.416, 8.235], [5.609, 8.139, 7.321], [10.273, 7.14, 10.24], [2.268, 9.375, 6.14], [1.409, 2.652, 10.069], [5.518, 10.246, 5.731], [4.403, 5.113, 23.563], [2.953, 8.586, 19.787], [6.887, 10.362, 21.796], [8.362, 3.362, 23.182], [9.588, 6.796, 19.508], [7.35, 6.201, 15.708], [5.588, 5.148, 19.956], [1.637, 3.359, 21.797], [4.405, 8.611, 23.56], [6.884, 3.363, 21.8], [9.61, 3.371, 21.595], [4.405, 1.612, 23.56], [2.97, 2.695, 18.209], [5.772, 5.113, 22.09], [4.362, 10.364, 21.603], [5.076, 1.588, 19.916], [9.156, 1.726, 15.898], [1.637, 6.859, 21.799], [1.963, 1.607, 23.61], [9.657, 1.614, 23.549], [2.934, 7.422, 17.561], [0.524, 5.11, 22.082], [1.328, 8.957, 15.974], [7.217, 8.613, 23.611], [1.962, 5.107, 23.612], [0.407, 1.64, 19.884], [0.229, 8.6, 19.9], [2.684, 0.0, 18.255], [9.448, 3.453, 19.47], [0.527, 8.608, 22.079], [4.359, 6.864, 21.604], [3.046, 5.147, 19.418], [8.355, 1.702, 19.366], [1.373, 1.28, 15.924], [10.26, 0.057, 15.429], [9.164, 8.81, 15.527], [2.81, 7.792, 15.16], [0.527, 1.608, 22.079], [7.218, 1.611, 23.61], [8.12, 9.024, 19.406], [5.586, 6.934, 18.078], [4.29, 10.24, 19.46], [1.432, 1.586, 17.89], [1.963, 8.61, 23.61], [8.22, 5.114, 19.742], [6.886, 6.862, 21.8], [1.64, 10.36, 21.794], [6.809, 5.258, 18.295], [9.914, 5.12, 15.644], [5.52, 3.75, 17.779], [9.656, 5.114, 23.556], [4.262, 3.522, 19.425], [9.657, 8.611, 23.551], [8.363, 6.86, 23.183], [4.357, 3.368, 21.605], [9.61, 6.863, 21.594], [7.215, 5.112, 23.613], [3.108, 3.358, 23.189], [8.363, 10.361, 23.18], [5.774, 1.612, 22.088], [9.613, 10.363, 21.594], [3.11, 10.358, 23.186], [8.222, 3.861, 17.566], [9.17, 6.961, 16.221], [10.479, 10.387, 17.796], [3.958, 6.871, 19.385], [3.109, 6.858, 23.189], [5.775, 8.613, 22.088], [1.525, 8.698, 18.138], [8.093, 6.986, 18.002], [5.52, 8.568, 19.991], [9.43, 0.046, 19.518], [5.734, 9.993, 17.946], [4.366, 4.702, 16.258], [7.504, 6.662, 13.621], [0.112, 7.094, 17.762], [0.179, 3.288, 17.771], [4.356, 8.964, 15.252], [2.319, 0.094, 12.762], [6.632, 8.521, 18.495], [3.362, 0.386, 15.448], [9.494, 3.47, 16.346], [5.872, 7.662, 15.564], [6.66, 1.646, 17.788], [1.796, 5.178, 17.187], [3.036, 5.867, 15.236], [0.207, 5.15, 19.936]]}, "structure_after_r2SCAN": {"cell_angstrom": [10.5, 10.5, 29.0], "elements": "O Si O O Si Si O O O O O Si O Si O Si O O Si O O O O Si Si O Si O Si O Si O O O Si Si O O Si O O O Si O Si O Si Si Si O O O Si Si O O O Si O O O O O O O Si O O O O O O O O O Hf Hf O O O O O O O O Hf O O O O O O O Hf O O O O O O Hf Hf O O O O Hf O Hf Hf O O O Hf Hf O O O O Hf O O O Hf O Hf O O O Hf Hf Hf O Hf O Hf O Hf Hf Hf Hf O O Hf O Ag Ag O O O O Ti Ag Ti Ag Ag Ag O O", "tags": "100000110010011000101101101111001010101110010001001100001110001000001010212211122222122112221212211112211111122111121221112122222222221111221111111111111111111", "positions_angstrom": [[8.394, 9.465, 9.81], [5.124, 1.172, 6.409], [5.323, 3.706, 8.747], [8.865, 1.651, 6.112], [7.66, 2.62, 6.631], [10.136, 1.412, 7.082], [7.594, 1.596, 12.611], [3.682, 0.525, 10.533], [8.237, 4.099, 6.378], [4.528, 6.225, 8.753], [0.062, 8.686, 12.356], [8.641, 9.618, 8.239], [7.549, 8.554, 5.387], [3.443, 1.05, 12.053], [3.042, 2.61, 12.097], [0.167, 6.698, 8.773], [8.772, 8.165, 7.537], [3.753, 8.69, 9.214], [2.875, 9.981, 9.589], [9.89, 0.076, 7.96], [9.827, 4.261, 10.315], [4.938, 1.076, 12.729], [0.75, 8.021, 7.977], [9.704, 7.512, 11.683], [1.642, 9.169, 12.123], [2.434, 0.303, 8.272], [7.256, 8.783, 10.74], [8.105, 7.827, 11.742], [2.291, 3.582, 11.066], [3.31, 4.402, 10.147], [5.025, 7.752, 8.797], [9.002, 6.321, 5.568], [6.164, 1.827, 10.47], [10.246, 2.674, 8.11], [9.191, 1.843, 12.347], [6.013, 2.256, 8.944], [10.092, 0.856, 13.203], [3.163, 4.462, 7.349], [10.294, 2.788, 9.747], [1.337, 4.564, 11.94], [6.498, 9.914, 11.561], [3.552, 1.296, 6.028], [1.809, 5.321, 7.047], [2.484, 8.06, 12.872], [9.44, 5.14, 6.596], [1.423, 5.681, 8.6], [2.34, 0.419, 6.663], [10.226, 4.581, 11.878], [8.935, 7.883, 5.928], [7.305, 10.165, 7.514], [1.678, 9.387, 10.504], [9.489, 3.434, 12.767], [4.047, 4.688, 8.741], [1.264, 8.144, 6.427], [5.156, 1.198, 8.047], [0.493, 4.634, 6.327], [6.213, 7.905, 9.888], [6.309, 0.988, 11.854], [9.474, 1.747, 10.709], [9.471, 5.82, 8.074], [0.996, 1.225, 6.257], [10.416, 8.448, 5.524], [9.695, 6.028, 12.39], [2.024, 6.709, 6.181], [6.22, 2.295, 5.919], [6.49, 9.203, 6.466], [7.465, 2.416, 8.235], [5.609, 8.139, 7.321], [10.248, 7.191, 10.212], [2.268, 9.375, 6.14], [1.37, 2.644, 10.11], [5.518, 10.246, 5.731], [4.661, 5.638, 23.096], [3.221, 9.055, 19.316], [7.146, 10.887, 21.328], [8.62, 3.888, 22.715], [9.886, 7.244, 19.076], [7.565, 6.429, 15.652], [5.867, 5.686, 19.477], [1.896, 3.884, 21.33], [4.663, 9.136, 23.093], [7.143, 3.888, 21.333], [9.868, 3.896, 21.128], [4.664, 2.137, 23.093], [3.297, 3.119, 17.797], [6.031, 5.638, 21.623], [4.621, 10.889, 21.136], [5.393, 2.085, 19.462], [9.457, 2.132, 15.539], [1.896, 7.384, 21.332], [2.221, 2.132, 23.143], [9.916, 2.14, 23.082], [3.197, 7.873, 17.086], [0.782, 5.635, 21.615], [1.583, 9.358, 15.561], [7.475, 9.139, 23.144], [2.22, 5.632, 23.145], [0.685, 2.161, 19.417], [0.454, 9.099, 19.43], [2.929, 0.461, 17.81], [9.732, 3.948, 18.994], [0.785, 9.133, 21.612], [4.617, 7.39, 21.137], [3.35, 5.626, 18.922], [8.626, 2.235, 18.927], [1.695, 1.669, 15.496], [10.562, 0.401, 15.132], [9.353, 9.208, 15.242], [3.056, 8.037, 14.85], [0.786, 2.134, 21.612], [7.476, 2.136, 23.143], [8.262, 9.769, 18.852], [5.85, 7.454, 17.602], [4.547, 10.764, 18.995], [1.723, 2.078, 17.429], [2.221, 9.136, 23.143], [8.516, 5.614, 19.244], [7.145, 7.387, 21.333], [1.898, 10.885, 21.327], [7.111, 5.775, 17.765], [10.092, 5.553, 15.135], [5.862, 4.209, 17.325], [9.914, 5.64, 23.089], [4.597, 4.011, 18.956], [9.916, 9.136, 23.084], [8.622, 7.386, 22.716], [4.616, 3.893, 21.138], [9.868, 7.388, 21.128], [7.474, 5.637, 23.146], [3.366, 3.883, 22.722], [8.622, 10.886, 22.713], [6.033, 2.137, 21.621], [9.871, 10.888, 21.128], [3.368, 10.884, 22.719], [8.546, 4.316, 17.134], [9.42, 7.379, 15.881], [10.771, 10.852, 17.358], [4.267, 7.344, 18.928], [3.368, 7.383, 22.722], [6.034, 9.138, 21.621], [1.795, 9.166, 17.714], [8.376, 7.588, 17.663], [5.785, 9.113, 19.516], [9.698, 0.583, 19.066], [5.869, 10.485, 17.405], [4.669, 5.021, 15.76], [7.617, 5.81, 13.557], [0.4, 7.498, 17.31], [0.494, 3.782, 17.298], [4.627, 9.141, 14.611], [2.267, 0.121, 12.696], [6.854, 9.068, 17.981], [3.737, 0.608, 15.215], [9.776, 3.897, 15.891], [6.149, 7.84, 14.992], [7.004, 2.064, 17.22], [2.114, 5.529, 16.796], [3.233, 6.099, 14.815], [0.511, 5.634, 19.486]]}, "run_times": ["melt and quench of 2 cells with the learned potential PET-MAD, 64 runs (159 atoms): 2,038 to 5,096 s each on 4 vCPUs (AMD EPYC, Intel Xeon).", "r²SCAN relaxation, 122 runs (159 atoms): 91 to 1,051 s each on 16 vCPUs (AMD EPYC, Intel Xeon).", "HSE06 single point, 4 runs (159 atoms): 439 to 852 s each on 16 vCPUs (AMD EPYC, Intel Xeon)."]}